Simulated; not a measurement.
{"material": "amorphous In₆₁Al₃₉ oxide", "nominal_atomic_percent": {"Al": 15.6, "In": 24.4, "O": 60.0}, "how_its_cells_were_made": "The learned potential PET-MAD-S 1.6 cooled 6 melts of about 100 atoms (starting temperature 3200 to 3800 K) at 70 to 83 K/ps, with its pressure corrected to DFT's, to 45% of their starting temperature, and then to 300 K in a few ps. VASP, in r²SCAN+rVV10 without spin, then relaxed each glass's atoms and volume at 0 K. Springs kept the hot anions from pairing. So fast a quench leaves more disorder than a real glass has, and the composition may really crystallise or unmix.", "cell": "Number 6 of 6. One cell's values scatter about the glass's.", "atoms_in_the_cell": {"Al": 16, "In": 24, "O": 60}, "structure": {"method": "A learned potential's quench, last relaxed in r²SCAN+rVV10 by our DFT code.", "cubic_cell_side_angstrom": 10.679, "positions_angstrom": {"Al": [[6.3, 4.08, 10.49], [5.44, 0.56, 2.14], [0.67, 0.22, 6.04], [1.93, 8.27, 7.23], [9.43, 7.67, 6.76], [3.45, 8.74, 1.96], [2.36, 0.92, 1.75], [2.15, 8.17, 9.97], [8.81, 10.44, 8.04], [1.2, 5.39, 8.83], [4.81, 5.25, 7.96], [2.45, 3.52, 3.3], [5.78, 8.76, 3.9], [4.93, 7.36, 10.54], [10.0, 9.11, 0.35], [3.37, 5.21, 0.32]], "In": [[7.79, 7.28, 9.03], [9.0, 4.08, 8.89], [8.49, 3.58, 3.03], [5.24, 8.02, 6.59], [5.79, 10.14, 9.9], [1.54, 8.88, 4.17], [9.32, 2.51, 5.96], [6.9, 0.45, 5.1], [5.04, 3.0, 4.77], [7.66, 5.37, 5.96], [3.55, 2.48, 9.96], [3.54, 6.03, 4.78], [8.68, 5.9, 0.94], [3.85, 0.17, 7.31], [0.14, 5.79, 5.32], [5.92, 5.58, 2.76], [0.43, 3.28, 0.54], [8.41, 1.22, 0.03], [6.48, 2.13, 8.08], [1.2, 6.1, 2.2], [8.91, 8.22, 3.39], [10.17, 0.8, 3.01], [0.93, 0.39, 9.24], [2.2, 3.21, 6.58]], "O": [[0.58, 1.96, 5.88], [2.12, 6.64, 0.42], [7.66, 6.84, 2.48], [2.17, 9.92, 6.0], [9.05, 6.15, 7.64], [5.86, 1.44, 3.58], [4.98, 9.46, 2.5], [5.41, 1.6, 6.35], [9.26, 7.6, 10.6], [2.45, 4.33, 9.57], [1.69, 5.01, 4.16], [7.39, 0.4, 8.9], [8.63, 1.77, 4.1], [4.66, 6.36, 1.27], [8.4, 8.76, 7.64], [3.95, 4.66, 6.5], [5.23, 9.66, 5.34], [5.46, 7.07, 4.38], [7.94, 3.55, 7.17], [2.36, 9.45, 8.54], [10.61, 10.19, 4.58], [8.73, 7.11, 5.26], [7.13, 4.28, 1.55], [1.58, 7.1, 8.6], [6.17, 6.29, 7.27], [9.5, 2.17, 1.55], [9.53, 10.33, 9.84], [3.74, 8.68, 0.18], [6.68, 0.37, 0.93], [10.1, 4.8, 1.99], [8.29, 0.78, 6.6], [0.16, 7.33, 3.53], [4.16, 4.49, 3.44], [4.02, 1.24, 1.42], [2.86, 7.53, 3.18], [1.76, 1.52, 0.14], [4.3, 6.26, 9.34], [2.2, 4.26, 1.59], [10.52, 5.0, 9.95], [10.14, 2.3, 9.46], [1.37, 2.03, 2.73], [9.39, 4.38, 4.91], [0.88, 4.75, 7.14], [9.63, 9.69, 1.97], [2.24, 9.98, 2.44], [7.47, 2.88, 9.92], [7.39, 9.45, 3.93], [4.64, 3.9, 0.42], [6.41, 8.17, 10.26], [3.01, 2.59, 4.75], [7.45, 5.43, 9.94], [10.55, 10.47, 7.52], [6.73, 4.3, 4.41], [2.46, 1.67, 7.99], [4.8, 1.11, 9.12], [5.08, 9.35, 8.08], [0.45, 7.78, 6.28], [3.22, 7.45, 6.29], [1.02, 9.25, 0.05], [5.47, 3.86, 8.73]]}}, "density": {"method": "The volume that VASP's r²SCAN+rVV10 gave after the learned potential's quench.", "known_error": "It was 4% from the measured density (root mean square) in 45 oxide glasses and dense films.", "g_per_cm3": 5.65}, "thermal_conductivity": {"method": "Calculated by the harmonic theory of Allen and Feldman, in r²SCAN+rVV10 without spin, by our plane-wave PAW DFT code. That relaxed the cell's atoms again at its volume, to 0.003 eV/Å, and found its force constants by perturbation theory, at 500 eV and Γ. They were interpolated to 4×4×4 wavevectors, with the long-ranged forces of the Born charges. A mode's diffusivity sums its couplings to the others by the heat flux, and we gave that sum's delta function a Gaussian's standard deviation of 1.2 meV, which is four spacings of the lower half of the modes. The modes have Bose–Einstein statistics, and the structure is frozen at every temperature. Anharmonicity, the long free paths of sound waves, any electrons' heat and a film's interfaces are left out.", "known_error": "It usually reads low, and it failed its check on films. For about 55 bulk oxide glasses at room temperature, it gave a median 0.8 of the measured value, and 0.65 to 1.1 for eight in ten. About a quarter of those were measured as diffusivities, which we multiplied by our own heat capacities. For 19 oxide and nitride films the median was 0.8 too, but that range was 0.5 to 1.6, and it predicted the changes between one laboratory's films no better than assuming none. In–Zn and In–Ga–Zn oxides read 0.45 to 0.75, and no oxide of Hf or Zr could be checked. Other temperatures are nearly unchecked, and the cold values can be much lower still, as Si₃N₄'s was at 100 K.", "cautions": ["Some of these results are doubtful; see the notes after them."], "at_300_k_w_per_m_k": 0.822, "along_x_y_and_z_at_300_k_w_per_m_k": [0.794, 0.851, 0.821], "by_temperature_w_per_m_k": {"100 K": 0.419, "150 K": 0.573, "200 K": 0.686, "250 K": 0.765, "300 K": 0.822, "400 K": 0.893, "500 K": 0.932, "600 K": 0.956}, "notes_on_the_results": {"cautions": ["In this cell, the Bragg reflections are near or over our limit for a glass, so there may be some crystalline order."]}}, "dielectric_response": {"method": "Perturbation theory in r²SCAN+rVV10 by our DFT code, on a shifted 2×2×2 mesh, with the ions' part from the harmonic modes at Γ. One soft mode can dominate that part in a cell.", "known_error": "These weren't themselves checked against measurements. In 356 oxide cells both constants were a median 2% above those of a method in VASP, whose static constant erred by about 25% against measured oxides. That one was 1.6 to 1.8 times too high for five of nine films with much La or Zr, and only 0.4 to 0.6 of the four highest measured constants, those of Nb₂O₅, SrTa₂O₆, LaLuO₃ and a bismuth borate.", "electronic_dielectric_constant": 3.77, "static_dielectric_constant": 12.9, "mean_born_charges_e": {"Al": 2.82, "In": 3.22, "O": -2.04}}, "run_times": ["r²SCAN+rVV10 relaxation, perturbation theory with a field and Allen–Feldman sums in our DFT code (100 atoms): 611 s on 16 vCPUs (AMD EPYC)."]}